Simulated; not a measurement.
{"formula": "RbReO4", "space_group": "I4_1/a", "property": "lattice thermal conductivity", "of": {"temperature_K": 600}, "method": {"name": "the phonons' Boltzmann equation with three-phonon, four-phonon and isotope scattering, and wave-like tunnelling between branches, on forces from r²SCAN", "program": "The DFT code, phono3py 4.13 and FourPhonon 1.3, with our own scripts for the force constants", "known_error": "In our tests near 300 K, some in PBEsol, crystals that were too anharmonic for this method or had imaginary modes came out at 0.3 to 4 times the measured value."}, "notes": ["The crystal is taken as perfectly ordered, and any mixing of its elements on one kind of site, as in a solid solution, would usually lower the conductivity, and greatly if their masses differ widely.", "Wavevectors q are in the reciprocal axes of the conventional cell.", "The values leave out spin–orbit coupling.", "The remaining notes are on the crystal's structure and ground state.", "The gap in r²SCAN is typically 20 to 30% too narrow, by our tests."], "caution": "Some of these results are doubtful; see the notes after them.", "structure": {"origin_choice": 2, "cell": {"a": 5.89, "c": 12.98}, "sites": [["Rb", "4a", 0, 0.25, 0.125], ["Re", "4b", 0, 0.25, 0.625], ["O", "16f", 0.1181, 0.0399, 0.7012]], "relaxed_in": "r²SCAN", "starting_structure": "a calculated one from the Materials Project"}, "values": {"conductivity_W_per_m_K": null}, "ground_state": {"method": "r²SCAN", "program": "dft", "energy_above_hull_meV_per_atom": 0, "magnetic_order": "none"}, "notes_on_the_results": {"notes": ["The conductivity isn't settled, since the calculation gives its phonons a mean width of 28.8% of their frequencies, counting none as over 100%, which is too wide for the method, whose limit is 8%. That width may be the method's error, since the crystal has stiff bonds, with phonons up to 998 cm⁻¹, and where such bonds swing, as in a molecular ion, this method can overstate four-phonon scattering. Without four-phonon scattering, whose calculated rates are unsure once they are so high, the mean width would be 6.3%. The fitted force constants give no imaginary phonon.", "The solution itself came to 0.63 W/(m K), as a mean over directions. That and the figures below may be far off, and count as no values. In our tests, crystals that were too anharmonic mostly came out at 0.4 to 0.9 times their measured conductivities, but CuI at 4 times. The force constants were fitted to the forces in 118 randomly displaced supercells, with Born charges found by perturbation theory with r²SCAN.", "By direction, the solution came to 0.63 W/(m K) in the plane of a and b, and 0.62 along c.", "The heat capacity is 2.00 MJ/(m³ K). In displacements as large as classical thermal motion's, the cubic forces are 21% of the harmonic ones. The strongest bonds set that figure, which says little of a loosely held atom. Over all the modes, most of which carry little heat, the phonons' widths are on average 28.8% of their frequencies, and would be 6.3% without four-phonon scattering. Four-phonon collisions make 40% of the scattering of those that carry the heat.", "Half of the heat is carried by phonons below 26 cm⁻¹, and nine tenths below 57, in a spectrum that reaches 998 and whose widest gap runs from 360 to 911. Half is carried by free paths of over 4.0 nm, in modes that hold 0.79% of the heat capacity. Half is carried by phonons that are faster than 1.4 km/s, and half by those that live longer than 2.3 ps. These medians follow whichever modes still carry the heat, so more scattering can raise them.", "By frequency, in steps of 20 cm⁻¹ from zero, the shares of the heat are 34, 45, 12, 2, 2, 1 and 0%, with 5% above 140. By branch, counted from the lowest at each wavevector, the first 6 carry 33, 26, 25, 4, 1 and 1%, and the other 30 together 9%.", "These are the 8 modes with the largest shares of the heat on this mesh of 810 wavevectors, each with its number of equivalent wavevectors, its frequency, speed and lifetime, and their joint share: branch 3 at q = (1/9, 0, 0), ×4, 17 cm⁻¹, 2.7 km/s, 7.6 ps, 5.2%; branch 3 at q = (1/9, 0, 1/5), ×8, 22 cm⁻¹, 2.5 km/s, 4.1 ps, 4.1%; branch 1 at q = (1/9, 1/9, 0), ×4, 10 cm⁻¹, 1.5 km/s, 17 ps, 3.1%; branch 2 at q = (1/9, 0, 0), ×4, 10 cm⁻¹, 2.0 km/s, 7.8 ps, 2.9%; branch 1 at q = (1/9, 0, 0), ×4, 10 cm⁻¹, 1.6 km/s, 10 ps, 2.5%; branch 1 at q = (1/9, 1/9, 1/5), ×8, 13 cm⁻¹, 1.4 km/s, 8.6 ps, 2.4%; branch 1 at q = (1/9, 0, 1/5), ×8, 10 cm⁻¹, 1.3 km/s, 9.0 ps, 2.3%; branch 3 at q = (0, 0, 1/5), ×2, 13 cm⁻¹, 2.5 km/s, 9.7 ps, 2.3%. The modes nearest Γ also stand for the longer waves that the mesh misses, so their shares, and those of the lowest frequencies, depend on the mesh. The four-phonon rates are sampled at random, so the lifetime and share of a mode that is scattered mostly that way can be far off.", "It would be 57% higher without four-phonon scattering, the same with one isotope of each element, and the same by relaxation times. Tunnelling between modes gives 70% of it, or 0.44 W/(m K), which is left out of the shares of the heat above. Our own correction for the longest sound waves, which phono3py's mesh samples poorly, gives 4% of the conductivity. In grains of 100 nm, whose walls scatter every phonon, it is 0.62 W/(m K), or 98% as much. That includes 0.44 W/(m K) of tunnelling, which was calculated again with the walls' scattering added to the modes' widths. Of the heat in those grains, tunnelling aside, half is carried below 27 cm⁻¹ and nine tenths below 60, and the lowest three branches carry 83%. Tunnelling isn't calculated again for the mean values without four-phonon scattering and with one isotope of each element, but is held at 0.44 W/(m K).", "By the fitted force constants, the lowest optical mode at Γ is 45 cm⁻¹, moving the atoms mostly along c, with 66% of its kinetic energy on Re, 18% on O and 16% on Rb; and the lowest mode of the waves that double the cell, at the zone-boundary point q = (0, 0, 1), is 30 cm⁻¹, moving the atoms mostly perpendicular to c, with 53% of its kinetic energy on Re, 25% on O and 21% on Rb. Under 40 cm⁻¹ the fit can be off by tens of cm⁻¹, and can hide a weak instability. A mode can be low because its atoms are heavy, so these shares needn't show which atom is held most loosely.", "At 600 K its phonons are strongly damped. Heat then also shifts their frequencies, which is left out, and can change the value by a third or more. The widths and the four-phonon share may be too high, and the conductivity too low, since the crystal has stiff bonds, with phonons up to 998 cm⁻¹, and where such bonds swing, as in a molecular ion, this method can overstate four-phonon scattering.", "A separate calculation of its harmonic spectrum, by frozen waves, found no imaginary mode at its own wavevectors."]}, "run_times": {"this_property": ["Drawing of randomly displaced supercells: 2 s on 4 vCPUs (AMD EPYC).", "r²SCAN single point, 84 runs: from 7 s (60 atoms, 4 k-points) to 16 s (60 atoms, 9 k-points) on 16 vCPUs (AMD EPYC), summing to 13 min.", "r²SCAN single point, 38 runs: from 9 s (36 atoms, 4 k-points) to 27 s (48 atoms, 6 k-points) on 4 vCPUs (AMD EPYC), summing to 11 min.", "r²SCAN DFPT permittivity and Born charges with their ground state (12 atoms, 4×4×4 k-mesh, further k-points of its own for the field's response): 8 s on 16 vCPUs (AMD EPYC).", "phono3py and FourPhonon, phonon Boltzmann transport with three-phonon scattering and randomly sampled four-phonon processes, after a fit of force constants to given forces (12 atoms, 810 three-phonon q-points): 2.9 min on 16 vCPUs (Intel Xeon).", "Together these used 5.1 vCPU-hours."]}}